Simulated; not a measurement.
{"material": "amorphous Mg₂Y₂O₅ on monolayer WSe₂", "family": "amorphous insulators on monolayer channels", "design": {"channel": "WSe2", "host": "Mg", "guest": "Y", "share": 0.5, "nitrogen": 0}, "what": "band alignment of amorphous Mg₂Y₂O₅ and monolayer WSe₂, as the mean of 16 stacks", "method": "A stack is periodic, with one perfect trigonal prismatic sheet of 12 formula units between the two faces of a film of the insulator. The film was melted and quenched alone by the learned potential PET-MAD, with every mass set to 25 u, and four hydrogens on each face, which extra anions balance (two H₂O in an oxide). Restraints kept it within 21 Å, the anions apart, and each hydrogen on an anion near its face. That potential, with D3's dispersion, laid the sheet on the film and set the stack's height. Then r²SCAN+rVV10 relaxed its atoms for up to about eight steps at Γ, and r²SCAN at one other k-point lined up the sheet and the film's middle by the potentials at their atoms. The insulator's edges are medians over 6 cells of the glass alone, which PET-MAD quenched and r²SCAN relaxed. They are from PBE0 with 1/ε∞ of exact exchange, in one snapshot of PET-MAD's zero-point and 300 K vibrations. The sheet is cut from the 2H crystal, as r²SCAN+rVV10 relaxes that. Its edges are the free sheet's in HSE06, each moved as spin–orbit coupling moves r²SCAN's. The code is our DFT code, but for the crystal, the spin–orbit shifts and the glass's ε∞, which are VASP's. The optical permittivity is from r²SCAN in VASP.", "check_against_measurements": {"summary": "This method failed its check, against 20 barriers for holes by photoemission on MoS₂ and WS₂ of one or more layers. A change of insulator was 1.31 eV off (root mean square), where 0.5 was allowed and predicting no change gives 1.28. The values were 1.0 eV off, and the worst, one each of TiO₂ and ZnO, 2.5 eV. Three changes of channel on silica were 0.95 eV off, against 0.57. Six conduction edges by internal photoemission were from 0.4 eV too low to 1.4 eV too high. These figures are from before hydrogen was tethered to the anions in the melt. The channel's gap, which the barrier for electrons subtracts, is unchecked, as are the density, the permittivity and the bonds.", "properties": {}}, "caveats": ["The barriers rest on the dipoles of the film's faces, which the potential and the assumed amount of hydrogen set, and the standard errors leave that out. The potential feels no long-range field, and nothing keeps a film unpolarised. So a stack's barriers are for the film's middle, between faces whose own can differ by 2 eV. An insulator that is grown on a sheet may meet it quite differently, and its screening of the sheet's gap isn't included.", "A stack has a gap if r²SCAN gives it over 0.3 eV at its one k-point. The others are averaged in, and the mean is unsound if they are the majority.", "By our own rule, a cell is partly crystallised if its cations' strongest Bragg peak is over half a perfect crystal's. Glassy ones have 0.15 to 0.4 of it, and some lie between.", "The hybrid's gaps of these glasses can miss those of real films by about 2 eV either way. Silica's is 9.9 eV against a measured 8.9 (Afanas'ev and Stesmans, 2000).", "The quick quench leaves defects in some films, such as molecules of water, or silicon with under four anions."], "percent_of_stacks_with_a_gap": 100.0, "channel_gap_ev": 1.763, "values": {"electron_barrier_ev": 2.53, "hole_barrier_ev": 1.376, "insulator_gap_ev": 5.669, "density_g_cm3": 4.183, "optical_permittivity": 3.437}, "standard_errors_of_sampling": {"electron_barrier_ev": 0.115, "hole_barrier_ev": 0.094, "insulator_gap_ev": 0.101, "density_g_cm3": 0.026, "optical_permittivity": 0.015}, "standard_deviation_between_stacks_ev": 0.335, "with_the_glass_edges_from": {"r2scan": {"electron_barrier_ev": 1.979, "hole_barrier_ev": 0.15}, "hse06": {"electron_barrier_ev": 2.163, "hole_barrier_ev": 0.911}, "dielectric_dependent_pbe0_at_rest": {"electron_barrier_ev": 2.606, "hole_barrier_ev": 1.552}}, "partly_crystallised_but_counted_with_the_rest": {"stacks": "1 of 16", "cells_of_the_glass": "0 of 6"}, "estimate_for_four_sheets": {"how": "No such stack was calculated. Four free sheets' edges are placed by the potentials at their outermost sheet's atoms, in the monolayer's line-up. They are from a 6×6 k-mesh, which can widen the gap by about 0.1 eV.", "electron_barrier_ev": 2.646, "hole_barrier_ev": 1.433, "channel_gap_ev": 1.59}, "definitions": "The barrier for holes is the channel's valence edge less the insulator's, and that for electrons is the insulator's conduction edge less the channel's. By our own rule, the glass's valence edge passes over one filled level for every 20 anions, which in oxides usually puts it 0.2 to 0.7 eV under the highest, and with nitrogen can put it further. Its conduction edge passes over up to as many empty levels that are spread over fewer than ten atoms.", "run_times": ["r²SCAN and HSE06 on the channel in our DFT code, 2 runs (3 to 12 atoms): 24 to 45 s each on 16 vCPUs (AMD EPYC, Intel Xeon).", "melt, quench and vibrations of the glass with PET-MAD, 6 runs (108 atoms): 1,428 to 1,977 s each on 4 vCPUs (AMD EPYC).", "r²SCAN relaxation of the glass in our DFT code, 6 runs (108 atoms): 84 to 479 s each on 16 vCPUs (AMD EPYC, Intel Xeon).", "levels of the glass in our DFT code, once with HSE06 and twice with dielectric-dependent PBE0, 6 runs (108 atoms): 195 to 563 s each on 16 vCPUs (AMD EPYC, Intel Xeon).", "melt and quench of the film with PET-MAD, 16 runs (147 atoms): 1,345 to 2,905 s each on 4 vCPUs (AMD EPYC, Intel Xeon).", "relaxation of the sheet on the film with PET-MAD and D3, 16 runs (183 atoms): 555 to 850 s each on 4 vCPUs (AMD EPYC).", "r²SCAN+rVV10 relaxation of the stack in our DFT code, 16 runs (183 atoms): 96 to 164 s each on 16 vCPUs (AMD EPYC, Intel Xeon)."]}